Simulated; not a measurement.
{"material": "amorphous Ag₁₀Se₉₀", "family": "selector and phase-change alloys", "design": {"base": "Se", "second": "Ag", "second_percent": 10, "third": null, "third_percent": 0, "fourth": null, "fourth_percent": 0}, "nominal_atomic_percent": {"Ag": 10.0, "Se": 90.0}, "method": "The learned potential PET-MAD-S 1.6 cooled 6 melts of about 100 atoms (starting temperature 700 to 800 K) at 5.1 to 6 K/ps, under 1 GPa and with its pressure corrected to DFT's, to 45% of their starting temperature, and then to 300 K in a few ps. r²SCAN+rVV10 then relaxed each glass's atoms and volume at 0 K. The melts were cooled under a load, which was chosen to bring six trial glasses near their measured densities. So fast a quench leaves more disorder than a real glass has, and the composition may really crystallise or unmix. VASP then calculated the cells in r²SCAN+rVV10 at one k-point, without spin. A cell counts as relaxed if no force is over 0.15 eV/Å. A learned potential proposes how the ions follow a strain or a field, and directions in which it slides are pinned. That can leave one cell's modulus a fifth too high. The moduli are Voigt's averages, an upper bound. Neighbours are counted within 0.4 Å of the sum of their covalent radii but not across four-membered rings, and their means are over the atoms. The mean bond length averages each kind of bond's median. The formation energy is from the elements' crystals and molecules, whose runs had their own cutoff and k-meshes, with no correction. The electrons' responses are plain r²SCAN's. The spectrum is of independent electrons on a finer mesh, with the empty bands raised by HSE06's shift. Tauc's line is fitted where α is 100,000 to 400,000 per cm. The index is at 1550 nm, from that spectrum alone. The index leaves out the defects' absorption, below the Tauc gap or under 0.25 eV in r²SCAN. A nearly gapless cell's index can be a fifth from the others'.", "check_against_measurements": {"summary": "Against measurements on chalcogenide films and glasses, this method's mean error, and its root-mean-square error in a change, were: density 3% low and 4% (32 cases, and 1 with no value); Young's modulus 14% low and 20% (32 cases); index 7% high and 11% (18 cases); dielectric constant κ 4% high and 24% (8 cases, and 2 with no value); Tauc gap 22% low and 29% (27 cases). Over amorphous materials of all sorts, they were 1% high and 2% for 50 bond lengths, and 1% high and 13% for 53 coordination numbers. Between like materials the Tauc gap did no better than predicting no change. There were too few cases to judge dielectric constant κ. No formation energy or thermal conductivity was compared.", "properties": {"density": {"bar": "met", "least_change_taken_as_resolved": "10%"}, "Young's modulus": {"bar": "missed, with an error in a change of 20%, against a bar of 13% and 44% for predicting no change", "least_change_taken_as_resolved": "22%"}, "refractive index": {"bar": "missed, with an error in a change of 11%, against a bar of 3.5% and 22% for predicting no change", "least_change_taken_as_resolved": "13%"}, "mean bond length": {"bar": "missed, with an error in a change of 2.7% among films, against a bar of 2% and 22% for predicting no change", "least_change_taken_as_resolved": "4%"}, "mean coordination number": {"bar": "missed, with an error in a change of 13% (15% among films), against a bar of 10% and 69% for predicting no change", "least_change_taken_as_resolved": "17%"}}, "failed": {"Tauc gap, between like materials": "an error in a change of 29%, against a bar of 9% and 24% for predicting no change"}}, "remarks": ["Tauc's line is fitted to the cells' mean r²SCAN spectrum of independent electrons, raised by that much, where α is 100,000 to 400,000 cm⁻¹."], "density_g_per_cm3": {"mean": 4.837, "standard_error": 0.027, "cells": 6}, "youngs_modulus_gpa": {"mean": 17.256, "standard_error": 0.878, "cells": 6}, "refractive_index": {"mean": 3.286, "standard_error": 0.096, "cells": 4}, "static_dielectric_constant": {"mean": 15.07, "standard_error": 1.31, "cells": 2}, "tauc_gap_ev": {"mean": 0.998, "standard_error": 0.048, "cells": 4}, "mean_coordination": {"mean": 2.54, "standard_error": 0.023, "cells": 6}, "mean_bond_length_angstrom": {"mean": 2.478, "standard_error": 0.004, "cells": 6}, "formation_energy_ev_per_atom": {"mean": 0.086, "standard_error": 0.002, "cells": 6}, "reuss_lower_bound_on_youngs_modulus_gpa": 15.861, "neighbours": {"Ag": {"Ag": {"number": 0.433, "median_distance_angstrom": 3.004}, "Se": {"number": 4.083, "median_distance_angstrom": 2.686}}, "Se": {"Ag": {"number": 0.454, "median_distance_angstrom": 2.686}, "Se": {"number": 1.867, "median_distance_angstrom": 2.364}}}, "spectrum": {"note": "Near and below the gap it includes the defect states that so fast a quench leaves.", "photon_energy_ev": [0.5, 1.0, 1.5, 2.0, 2.5, 3.0, 3.5, 4.0], "epsilon_2": [6.298, 3.342, 3.099, 6.192, 8.57, 9.157, 9.08, 8.316]}, "notes_on_the_results": {"remarks": ["Cell 2 gave no response to a field. Its gap in r²SCAN is under 0.25 eV, which is too narrow for a finite field.", "Cell 3 gave no response to a field. Its gap in r²SCAN is under 0.25 eV, which is too narrow for a finite field.", "HSE06's highest filled and lowest empty levels at Γ, which may be a defect's, lie 1.39, 0.46, 0.28, 0.62 eV apart in the cells. It puts the six levels on each side of the gap 0.44 eV further apart, on average, than r²SCAN does.", "The cells' own indices are 3.013, 3.346, 3.480, 3.287, and those cells' mean density is 4.848 g/cm³."]}, "run_times": ["melt and quench on the learned potential PET-MAD-S 1.6 (with VASP's single points, to correct its pressure), 6 runs (100 atoms): 10,855 to 11,114 s each on 4 vCPUs (AMD EPYC).", "r²SCAN+rVV10 relaxation in VASP, 6 runs (100 atoms): 576 to 2,999 s each on 16 vCPUs (AMD EPYC, Intel Xeon).", "r²SCAN response to a field in VASP, 2 runs (100 atoms): 4,878 to 5,591 s each on 16 vCPUs (AMD EPYC).", "r²SCAN+rVV10 force constants in VASP, 2 runs (100 atoms): 711 to 842 s each on 16 vCPUs (AMD EPYC).", "r²SCAN+rVV10 elastic constants in VASP, 6 runs (100 atoms): 849 to 2,497 s each on 16 vCPUs (AMD EPYC, Intel Xeon).", "HSE06 levels in VASP, 4 runs (100 atoms): 182 to 420 s each on 16 vCPUs (AMD EPYC, Intel Xeon).", "r²SCAN optical spectrum in VASP, 4 runs (100 atoms): 554 to 1,433 s each on 16 vCPUs (AMD EPYC, Intel Xeon).", "r²SCAN response to a field in VASP, with no result, 2 runs: 93 to 112 s each on 16 vCPUs (AMD EPYC)."]}